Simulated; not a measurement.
{"step": "Al(acac)(CH3)* → Al(CH3)* + acac*", "abbreviations": {"acac": "acetylacetonate, C5H7O2"}, "face": "Co(0001)", "about": "Part of a network of reactions for the thermal atomic layer deposition of Co on itself. The slab was cut from the crystal at rev-vdW-DF2's lattice (a = 2.478, c = 4.003 Å), and is 6.0 Å thick, with its lowest 50% of atoms held. It's a magnet in rev-vdW-DF2, with up to 1.7 μB on an atom, and the learned potentials that proposed its structures take no spin. In rev-vdW-DF2's tests of this slab with Cl, CO and an adatom, a finer k-mesh than the energies' moved an energy of adsorption by up to 0.02 eV (1.2%), a wider cell (where the site was the same) by 0.01 eV (0.7%), and more held layers by 0.02 eV (0.9%), where the percentages are of those energies' mean size. r²SCAN+rVV10 makes the clean slab a stronger magnet than rev-vdW-DF2 does (1.80 μB an atom against 1.67), and can stand apart on it: counted from CH₄ and H₂, it puts a C atom 0.67 eV higher, against at most 0.13 on the pure metals without spin.", "method": "Plane-wave PAW DFT in our DFT code. rev-vdW-DF2 made the structures and vibrations, from starts that learned potentials proposed, and r²SCAN+rVV10, optB88-vdW and RPBE are single points on those structures. optB88-vdW is close kin to rev-vdW-DF2, so their agreement shows little, and RPBE has no dispersion, so it binds large fragments too weakly. A star marks what is adsorbed. Each fragment is alone in its cell on a clean face, where a film that grows is crowded and rough. Energies are electronic, with no zero-point energy unless they say so. The slab is Co64, with its lowest 32 atoms held, in a cell of 0.85 nm² by 22.5 Å, with a dipole correction. Its k-mesh is 2×2 shifted for structures and 3×3 shifted for energies, which are extrapolated from a Gaussian smearing of 0.2 eV. Each energy had a search for lower electronic states. rev-vdW-DF2's also tested for a magnet, and the other methods have spin only where it found one. Wavenumbers are with the slab held still, so by the reduced mass the stretch of a bond to one of its atoms is too low, by up to about half where that atom is much the lighter. Reactants and products are each at their lowest found, and apart, from runs that aren't among those timed here. Atoms count as bonded within 1.22 times the sum of their covalent radii plus 0.1 Å, and hollows of different stacking aren't told apart.", "search": "The learned potential PET-MAD began 32 scans, and refined the lowest. Another learned potential climbed from 32 copies of the lowest tops. DFT tried 3 of the lowest paths, and a lower one may exist. Moves between sites and conformers are taken to be faster than the step. One calculator jumped between all these structures, which is the likely cause of any warning on its trajectory's energy.", "known_errors": ["Against 15 barriers of small molecules on Ru, Rh, Ir and NiAl, derived from measurements (three are those of functionals that match molecular beams, one of them RPBE), the mean absolute error was 0.41 eV (46% of the mean size) in rev-vdW-DF2, 0.50 (55%) in r²SCAN+rVV10, 0.35 (39%) in optB88-vdW and 0.16 (18%) in RPBE. On average rev-vdW-DF2 put the 7 from the gas 0.56 eV (77%) too low, the 5 splittings on the surface 0.29 eV (31%) too low and the 3 recombinations 0.28 eV (22%) too high. In rev-vdW-DF2, 29 differences between them of over 0.2 eV (0.87 on average) were 58% off, and 86% had the right sign. So rev-vdW-DF2 missed our pass mark (0.2 eV and 25%, with differences under 50% off and 85% right in sign). RPBE met it. Trends between faces are barely tested. No measured case had a halogen, a precursor or a large ligand, or was on Mo or a silicide.", "In all 26 whole reactions that were checked against tabulated enthalpies (of metal halides, carbonyls and RuO₄), all four methods put the way from the gaseous precursor to the film too far uphill, by a mean 1.6 to 1.9 eV a molecule (47% to 57% of the mean size). Their spread doesn't show this error, and how it's shared among the steps is unknown.", "A random 162 steps were searched again on PET-MAD alone, about three times as hard and from another seed. In rev-vdW-DF2 its top was over 0.1 eV lower (about 14% of a typical barrier) in 24, and that much higher in 11. Only 10 of the lower ones were converged saddles that lead to the products, and those were at most 0.5 eV lower.", "As a test of the program alone, VASP made r²SCAN+rVV10 single points on the same structures for 1099 steps of smaller fragments without spin. Its barriers differed from our DFT code's by a mean 0.004 eV (0.6% of their mean size), and by at most 0.03."], "outcome": "The top is a saddle that was converged on DFT's forces, with a negative curvature along its mode. DFT relaxations from its two sides gave the structures before and after it. Those could stop at 0.05 eV/Å, so either may be a shelf and no true minimum.", "top_above_the_reactants_eV": {"rev-vdW-DF2": 0.99, "r²SCAN+rVV10": 0.89, "optB88-vdW": 1.05, "RPBE": 1.0, "range": "0.16 eV, 16% of their mean size (0.16 eV without RPBE)"}, "reaction_energy_eV": {"rev-vdW-DF2": 0.8, "r²SCAN+rVV10": 0.55, "optB88-vdW": 0.89, "RPBE": 0.65, "range": "0.34 eV, 47% of their mean size (0.34 eV without RPBE)", "signs": "agree"}, "rates": {"about": "By transition-state theory, at kT/h over the highest in free energy of the top and the two sides, with no tunnelling, diffusion or count of equivalent paths. Where two fragments meet, a constant is per site, and is to be multiplied by both coverages. The adsorbate's atoms vibrate harmonically on a rigid slab, with imaginary modes and those under 50 cm⁻¹ raised to that, which understates the entropy of what is loosely bound.", "°C": [200, 300, 400], "forward": {"rev-vdW-DF2_zero_point_change_to_the_top_eV": -0.04, "rev-vdW-DF2_prefactor_over_the_top_at_300_°C_per_s": "1.4e+13", "log10_rate_constant_per_s": {"rev-vdW-DF2": [3.0, 4.8, 6.1], "r²SCAN+rVV10": [4.0, 5.6, 6.8], "optB88-vdW": [2.4, 4.3, 5.7], "RPBE": [2.9, 4.7, 6.0], "range": [1.6, 1.3, 1.1], "range_without_RPBE": [1.6, 1.3, 1.1]}}, "backward": {"rev-vdW-DF2_zero_point_change_to_the_top_eV": -0.01, "rev-vdW-DF2_prefactor_over_the_top_at_300_°C_per_s": "1.8e+12", "log10_rate_constant_per_s": {"rev-vdW-DF2": [10.4, 10.8, 11.0], "r²SCAN+rVV10": [8.8, 9.4, 9.8], "optB88-vdW": [10.8, 11.0, 11.2], "RPBE": [8.7, 9.3, 9.8], "range": [2.1, 1.7, 1.4], "range_without_RPBE": [2.0, 1.6, 1.4]}}}, "in_rev-vdW-DF2": {"apart": {"Al(acac)(CH3)*": "Al to 3 Co; C to 1 Co (×3); O to 1 Co (×2)", "Al(CH3)*": "Al to 3 Co", "acac*": "C to 1 Co (×2); O to 2 Co (×2); C to 2 Co"}, "along_the_path": {"before": {"eV_against_the_top_on_the_structures_mesh": -1.0, "parting_Al1–O19_Å": 1.83, "bonded": "Al to 3 Co; C to 1 Co (×3); O to 1 Co (×2)"}, "top": {"eV_against_the_top_on_the_structures_mesh": 0.0, "parting_Al1–O19_Å": 2.71, "bonded": "Al to 4 Co; C to 1 Co (×2); O to 2 Co (×2); C to 2 Co"}, "after": {"eV_against_the_top_on_the_structures_mesh": -0.07, "parting_Al1–O19_Å": 3.49, "bonded": "Al to 3 Co; C to 1 Co (×2); O to 2 Co (×2); C to 2 Co"}}, "at_the_top": {"bonds_to_the_slab_Å": {"Al1–Co(s)": [2.37, 2.38, 2.68, 2.87], "C10–Co(s)": [2.01], "O11–Co(s)": [2.0, 2.12], "C12–Co(s)": [2.25, 2.25], "C14–Co(s)": [2.01], "O19–Co(s)": [2.0, 2.12]}, "own_bonds_Å": {"Al1–C2": 1.96, "C6–C10": 1.51, "C10–O11": 1.37, "C10–C12": 1.46, "C12–C14": 1.46, "C14–C15": 1.51, "C14–O19": 1.37}, "bader_charge_e": -0.19, "bader_charges_e": {"Al1": 1.75, "C2": -0.72, "C6": 0.03, "C10": 0.46, "O11": -1.08, "C12": -0.17, "C14": 0.46, "C15": 0.03, "O19": -1.08}, "work_function_eV": {"clean": 5.21, "with_it": 4.1}, "d_band_centre_of_the_bonded_atoms_when_clean_eV": -1.39, "moment_of_the_cell_μB": {"clean": 106.89, "with_it": 104.81}, "largest_move_of_a_slab_atom_Å": 0.19, "wavenumbers_cm-1": "77i 52 89 91 103 110 119 121 158 194 215 227 236 242 253 283 344 360 384 453 470 548 615 624 638 646 798 813 891 932 973 991 998 1078 1153 1166 1200 1214 1341 1344 1360 1393 1395 1402 1405 1419 1421 2899 2899 2935 2960 2961 3013 3014 3016 3019 3027", "structure_Å": "Al1 0.00 0.00 1.93; C2 -0.02 0.00 3.89; H3 0.99 0.23 4.28; H4 -0.32 -0.99 4.27; H5 -0.72 0.75 4.28; C6 4.83 -0.05 2.95; H7 5.04 0.98 2.64; H8 5.77 -0.61 3.01; H9 4.37 -0.02 3.96; C10 3.86 -0.70 1.99; O11 2.74 0.03 1.73; C12 3.77 -2.16 1.97; H13 4.63 -2.66 2.44; C14 2.55 -2.95 1.99; C15 2.46 -4.12 2.95; H16 2.21 -3.74 3.96; H17 1.67 -4.82 2.64; H18 3.41 -4.66 3.00; O19 1.35 -2.34 1.73; Co(s) 0.56 1.17 -0.06; Co(s) 1.74 -0.98 0.15; Co(s) -1.85 1.09 0.03; Co(s) -0.72 -1.05 -0.07; Co(s) 4.39 -1.09 0.09; Co(s) 3.07 1.12 0.08; Co(s) 3.15 -3.23 0.09; Co(s) 0.59 -3.18 0.08"}}, "run_times": ["a search for a fragment's poses with the learned potential PET-MAD (83 atoms): 1,439 s on 16 vCPUs (AMD EPYC).", "a search for a step's saddles with the learned potential PET-MAD (83 atoms): 2,222 s on 16 vCPUs (Intel Xeon).", "rev-vdW-DF2 search for a saddle and its ends in our DFT code, with the learned potential PET-MAD choosing the steps, 2 runs (83 atoms): 731 to 3,371 s each on 16 vCPUs (AMD EPYC).", "rev-vdW-DF2 relaxation of a slab in our DFT code (64 atoms): 82 s on 16 vCPUs (Intel Xeon).", "rev-vdW-DF2 single point on a slab in our DFT code, with a search for lower electronic states, 3 runs (64 to 83 atoms): 138 to 294 s each on 16 vCPUs (AMD EPYC, Intel Xeon).", "r²SCAN+rVV10 single point on a slab in our DFT code, with a search for lower electronic states, 2 runs (64 to 83 atoms): 241 to 408 s each on 16 vCPUs (AMD EPYC).", "optB88-vdW single point on a slab in our DFT code, with a search for lower electronic states, 2 runs (64 to 83 atoms): 151 to 277 s each on 16 vCPUs (AMD EPYC, Intel Xeon).", "RPBE single point on a slab in our DFT code, with a search for lower electronic states, 2 runs (64 to 83 atoms): 107 to 124 s each on 16 vCPUs (AMD EPYC).", "searches for saddles and their ends with a learned potential, and not DFT (83 atoms): 30 s on one shared H100.", "rev-vdW-DF2 force constants of an adsorbate by finite differences in our DFT code, 4 runs (83 atoms): 745 to 1,522 s each on 16 vCPUs (AMD EPYC, Intel Xeon)."]}